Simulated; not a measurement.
{"formula": "CoAu3Zn4", "space_group": "P4/mmm", "property": "electric field gradients and quadrupole couplings", "method": {"name": "r²SCAN", "program": "dft", "known_error": "These runs use the DFT code's usual PAW data, as the ground state did."}, "notes": ["The gradients are for atoms at rest. Vzz is the tensor's principal value of largest size. A coupling is the size of eQVzz/h, for the isotope's tabulated quadrupole moment Q (Stone, IAEA, INDC(NDS)-0833, 2021). A site's number counts its element's sites in the structure's order.", "Spin–orbit coupling is left out, which can move the gradients at and beside Au. In our tests it moved some heavy elements' by next to nothing, and Bi's in Bi₂Se₃ by over half.", "The gradients are those of the magnetic state, whose order, uneven filling of the orbitals or slight distortion can give a site a gradient or an asymmetry that the structure's symmetry forbids. Where it makes a site's atoms differ, the largest is given. An NQR line leaves out the hyperfine field of that order, which would split it.", "The remaining notes are on the crystal's structure and ground state.", "r²SCAN puts the magnetic metals Cr, Fe and Co too low in energy beside many of their compounds, so one that has been made can seem unstable, most of all where that element is among its competing phases.", "r²SCAN can give a metal moments that are too large, or that the real one lacks, and can choose the wrong order."], "caution": "Some of these results are doubtful; see the notes after them.", "values": {"sites": {"Co": {"Vzz_1e21_V_per_m2": 2.23, "asymmetry": 0.0, "isotope": "59Co", "quadrupole_coupling_size_MHz": 22.6, "highest_NQR_line_MHz": 4.85}, "Au1": {"Vzz_1e21_V_per_m2": 5.67, "asymmetry": 0.0, "Vzz_axis": "along c", "isotope": "197Au", "quadrupole_coupling_size_MHz": 75.0, "highest_NQR_line_MHz": 37.5}, "Au2": {"Vzz_1e21_V_per_m2": -2.68, "asymmetry": 0.0, "Vzz_axis": "along c (towards a neighbouring Co)", "isotope": "197Au", "quadrupole_coupling_size_MHz": 35.4, "highest_NQR_line_MHz": 17.7}, "Zn1": {"Vzz_1e21_V_per_m2": 0.33, "asymmetry": 0.0, "isotope": "67Zn", "quadrupole_coupling_size_MHz": 0.984, "highest_NQR_line_MHz": 0.295}, "Zn2": {"Vzz_1e21_V_per_m2": -0.27, "asymmetry": 0.0, "isotope": "67Zn", "quadrupole_coupling_size_MHz": 0.81, "highest_NQR_line_MHz": 0.243}}}, "structure": {"cell": {"a": 3.058, "c": 12.616}, "sites": [["Co", "1a", 0, 0, 0], ["Au", "1b", 0, 0, 0.5], ["Au", "2g", 0, 0, 0.2353], ["Zn", "2h", 0.5, 0.5, 0.1045], ["Zn", "2h", 0.5, 0.5, 0.3678]], "relaxed_in": "r²SCAN", "starting_structure": "a calculated one from the Alexandria database"}, "ground_state": {"method": "r²SCAN", "program": "dft", "energy_above_hull_meV_per_atom": 39, "magnetic_order": "antiferromagnetic"}, "notes_on_the_results": {"notes": ["At Au1, a coarser mesh of k-points changes the gradient by 10%.", "At Au2, a coarser mesh of k-points changes the gradient by 11%.", "By Löwdin's projections in the DFT code, Au1's d orbitals hold 9.79 electrons, and dxy + dx²−y² − (dxz + dyz)/2 − dz² is 0.00, with z along the axis of Vzz; Au2's d orbitals hold 9.78 electrons, and dxy + dx²−y² − (dxz + dyz)/2 − dz² is +0.01, with z along the axis of Vzz. These counts move charge from anions to cations, so they compare only between sites with like neighbours, and to about 0.03 electron. A positive imbalance makes Vzz more positive, but uneven p orbitals, which aren't counted, often outweigh it.", "The gradient at Au1 and Au2 is less sure than the known error says. Those of linear gold(I) were 11 to 38% too small, and those of square-planar gold(III) up to 1.9 mm/s off, most of all where the measured one is near zero.", "At Co, Zn1 and Zn2, a coarser mesh of k-points may change the gradient by up to a quarter, or by 0.04 × 10²¹ V/m² where it is small."]}, "run_times": {"this_property": ["r²SCAN single point with electric field gradients (16 atoms, 864 k-points, spin-polarised): 50 s on 16 vCPUs (Intel Xeon).", "r²SCAN single point with electric field gradients on a coarser k-mesh as a check (16 atoms, 384 k-points, spin-polarised): 2.9 min on 4 vCPUs (Intel Xeon).", "r²SCAN single point (16 atoms, 392 k-points, spin-polarised): 38 s on 16 vCPUs (AMD EPYC).", "Together these used 35 vCPU-minutes."]}}